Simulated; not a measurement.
{"series": "Binding of L, with a charge of −2, to give Zn(II) with 1 × L, at a net charge of 0", "what_changes": "the ligand L", "about": "These values are gathered from the members' own records, and the series may have further members that aren't given here. A pair of members is compared in the methods that have both. The methods disagree on it if two put it in opposite orders, each by more than any stated margin, and it's otherwise too close to tell if one is within that margin. Signs are counted likewise. A percentage is null where the mean size is within the margin. Agreement between methods doesn't show that they're right.", "quantities": [{"quantity": "log₁₀ K of binding, with 12 outer waters", "methods_and_checks": ["Single points in def2-TZVPD and SMD water, with any CCSD(T) in a local approximation (DLPNO) and near its basis limit, on B3LYP-D4's structures and vibrations of the lowest forms that a learned potential proposed, at 25 °C. Any CCSD(T) has ωB97M-V's outer waters. All methods share their arrangements, which scatter by about 6 kJ/mol a solute, so small differences between members may be chance. Against 553 binding constants that were measured, or follow from measured constants, ωB97M-V's values with 12 outer waters were 2.5 powers of ten off on average (50% of their mean size), with a mean error of +1.8. The other methods' average misses were: PBE0-D3(BJ) 3.3, r²SCAN-D4 2.9, CCSD(T) 2.5 (on 131). Between like-charged cases that differ only in the ion or the ligand, the 2741 changes were off by 67% of their measured mean size, and 92% of the 1754 of a power of ten or more had the right sign. Within one oxidation state, the 2708 changes were off by 67% of their measured mean size, and 92% of the 1736 of a power of ten or more had the right sign. The check of ωB97M-V, whose marks were 2 powers of ten, 50% and 85%, was missed."], "members": [{"member": "1-hydroxyethane-1,1-diphosphonate, as C₂H₆O₇P₂²⁻", "note": "[Zn(H₂O)₆]²⁺ + C₂H₆O₇P₂²⁻ ⇌ [Zn(C₂H₆O₇P₂)(H₂O)₄] + 2 H₂O.", "ωB97M-V": 6.0, "PBE0-D3(BJ)": 7.3, "r²SCAN-D4": 6.2}, {"member": "L-aspartate, as C₄H₅NO₄²⁻", "note": "[Zn(H₂O)₆]²⁺ + C₄H₅NO₄²⁻ ⇌ [Zn(C₄H₅NO₄)(H₂O)₃] + 3 H₂O.", "ωB97M-V": 9.6, "PBE0-D3(BJ)": 11.9, "r²SCAN-D4": 10.4, "CCSD(T)": 11.3}, {"member": "L-cysteinate, as C₃H₅NO₂S²⁻", "note": "[Zn(H₂O)₆]²⁺ + C₃H₅NO₂S²⁻ ⇌ [Zn(C₃H₅NO₂S)(H₂O)₂] + 4 H₂O.", "ωB97M-V": 13.3, "PBE0-D3(BJ)": 16.3, "r²SCAN-D4": 13.9, "CCSD(T)": 15.8}, {"member": "L-glutamate, as C₅H₇NO₄²⁻", "note": "[Zn(H₂O)₆]²⁺ + C₅H₇NO₄²⁻ ⇌ [Zn(C₅H₇NO₄)(H₂O)₄] + 2 H₂O.", "ωB97M-V": 8.5, "PBE0-D3(BJ)": 10.0, "r²SCAN-D4": 9.1}, {"member": "L-malate, as C₄H₄O₅²⁻", "note": "[Zn(H₂O)₆]²⁺ + C₄H₄O₅²⁻ ⇌ [Zn(C₄H₄O₅)(H₂O)₅] + H₂O.", "ωB97M-V": 7.1, "PBE0-D3(BJ)": 7.2, "r²SCAN-D4": 7.8}, {"member": "L-tartrate, as C₄H₄O₆²⁻", "note": "[Zn(H₂O)₆]²⁺ + C₄H₄O₆²⁻ ⇌ [Zn(C₄H₄O₆)(H₂O)₅] + H₂O.", "ωB97M-V": 6.2, "PBE0-D3(BJ)": 6.5, "r²SCAN-D4": 6.6}, {"member": "carbonate, as CO₃²⁻", "note": "[Zn(H₂O)₆]²⁺ + CO₃²⁻ ⇌ [Zn(HCO₃)(OH)(H₂O)₄] + H₂O.", "ωB97M-V": 5.2, "PBE0-D3(BJ)": 5.7, "r²SCAN-D4": 5.8}, {"member": "catecholate, as C₆H₄O₂²⁻", "note": "[Zn(H₂O)₆]²⁺ + C₆H₄O₂²⁻ ⇌ [Zn(C₆H₄O₂)(H₂O)₄] + 2 H₂O.", "ωB97M-V": 13.0, "PBE0-D3(BJ)": 12.6, "r²SCAN-D4": 11.6, "CCSD(T)": 13.7}, {"member": "dipicolinate, as C₇H₃NO₄²⁻", "note": "[Zn(H₂O)₆]²⁺ + C₇H₃NO₄²⁻ ⇌ [Zn(C₇H₃NO₄)(H₂O)₃] + 3 H₂O. Its record lists a doubt.", "ωB97M-V": 11.2, "PBE0-D3(BJ)": 13.6, "r²SCAN-D4": 12.6}, {"member": "iminodiacetate, as C₄H₅NO₄²⁻", "note": "[Zn(H₂O)₆]²⁺ + C₄H₅NO₄²⁻ ⇌ [Zn(C₄H₅NO₄)(H₂O)₃] + 3 H₂O. Its record lists a doubt.", "ωB97M-V": 14.1, "PBE0-D3(BJ)": 15.8, "r²SCAN-D4": 14.8, "CCSD(T)": 16.1}, {"member": "maleate, as C₄H₂O₄²⁻", "note": "[Zn(H₂O)₆]²⁺ + C₄H₂O₄²⁻ ⇌ [Zn(C₄H₂O₄)(H₂O)₅] + H₂O.", "ωB97M-V": 5.9, "PBE0-D3(BJ)": 7.0, "r²SCAN-D4": 6.1, "CCSD(T)": 5.8}, {"member": "malonate, as C₃H₂O₄²⁻", "note": "[Zn(H₂O)₆]²⁺ + C₃H₂O₄²⁻ ⇌ [Zn(C₃H₂O₄)(H₂O)₄] + 2 H₂O.", "ωB97M-V": 5.8, "PBE0-D3(BJ)": 6.7, "r²SCAN-D4": 6.0, "CCSD(T)": 7.2}, {"member": "oxalate, as C₂O₄²⁻", "note": "[Zn(H₂O)₆]²⁺ + C₂O₄²⁻ ⇌ [Zn(C₂O₄)(H₂O)₄] + 2 H₂O.", "ωB97M-V": 6.1, "PBE0-D3(BJ)": 6.7, "r²SCAN-D4": 6.1, "CCSD(T)": 7.8}, {"member": "phosphate, as HPO₄²⁻", "note": "[Zn(H₂O)₆]²⁺ + HPO₄²⁻ ⇌ [Zn(HPO₄)(H₂O)₅] + H₂O.", "ωB97M-V": 5.0, "PBE0-D3(BJ)": 6.0, "r²SCAN-D4": 5.4, "CCSD(T)": 5.7}, {"member": "phthalate, as C₈H₄O₄²⁻", "note": "[Zn(H₂O)₆]²⁺ + C₈H₄O₄²⁻ ⇌ [Zn(C₈H₄O₄)(H₂O)₅] + H₂O.", "ωB97M-V": 4.7, "PBE0-D3(BJ)": 4.8, "r²SCAN-D4": 4.5}, {"member": "pyrophosphate, as H₂P₂O₇²⁻", "note": "[Zn(H₂O)₆]²⁺ + H₂P₂O₇²⁻ ⇌ [Zn(H₂P₂O₇)(H₂O)₄] + 2 H₂O.", "ωB97M-V": 5.2, "PBE0-D3(BJ)": 6.0, "r²SCAN-D4": 5.5}, {"member": "salicylate, as C₇H₄O₃²⁻", "note": "[Zn(H₂O)₆]²⁺ + C₇H₄O₃²⁻ ⇌ [Zn(C₇H₄O₃)(H₂O)₄] + 2 H₂O. Its record lists a doubt.", "ωB97M-V": 8.8, "PBE0-D3(BJ)": 9.5, "r²SCAN-D4": 8.9}, {"member": "succinate, as C₄H₄O₄²⁻", "note": "[Zn(H₂O)₆]²⁺ + C₄H₄O₄²⁻ ⇌ [Zn(C₄H₄O₄)(H₂O)₅] + H₂O.", "ωB97M-V": 5.9, "PBE0-D3(BJ)": 6.9, "r²SCAN-D4": 6.2}, {"member": "sulfate, as SO₄²⁻", "note": "[Zn(H₂O)₆]²⁺ + SO₄²⁻ ⇌ [Zn(SO₄)(H₂O)₅] + H₂O.", "ωB97M-V": 3.3, "PBE0-D3(BJ)": 5.1, "r²SCAN-D4": 4.4, "CCSD(T)": 4.2}, {"member": "sulfite, as SO₃²⁻", "note": "[Zn(H₂O)₆]²⁺ + SO₃²⁻ ⇌ [Zn(SO₃)(H₂O)₅] + H₂O.", "ωB97M-V": 5.9, "PBE0-D3(BJ)": 6.8, "r²SCAN-D4": 6.0, "CCSD(T)": 5.9}, {"member": "thioglycolate, as C₂H₂O₂S²⁻", "note": "[Zn(H₂O)₆]²⁺ + C₂H₂O₂S²⁻ ⇌ [Zn(C₂H₂O₂S)(H₂O)₄] + 2 H₂O.", "ωB97M-V": 9.8, "PBE0-D3(BJ)": 10.7, "r²SCAN-D4": 10.2, "CCSD(T)": 11.0}, {"member": "thiosulfate, as S₂O₃²⁻", "note": "[Zn(H₂O)₆]²⁺ + S₂O₃²⁻ ⇌ [Zn(S₂O₃)(H₂O)₅] + H₂O.", "ωB97M-V": 3.6, "PBE0-D3(BJ)": 5.2, "r²SCAN-D4": 4.0, "CCSD(T)": 4.2}], "agreement": {"margin": 0.5, "all methods": {"on_each_member's_sign": {"agree": 22, "disagree": 0}, "on_each_pair's_order": {"agree": 177, "disagree": 1, "too_close_to_tell": 53}}, "PBE0-D3(BJ) against ωB97M-V": {"on_each_member's_sign": {"agree": 22, "disagree": 0}, "on_each_pair's_order": {"agree": 187, "disagree": 1, "too_close_to_tell": 43}, "mean_difference": 1.1, "mean_absolute_difference_as_percent_of_the_mean_size": 15.2, "mean_absolute_difference_in_changes_between_members_as_percent_of_their_mean_size": 26.5}, "r²SCAN-D4 against ωB97M-V": {"on_each_member's_sign": {"agree": 22, "disagree": 0}, "on_each_pair's_order": {"agree": 189, "disagree": 1, "too_close_to_tell": 41}, "mean_difference": 0.359, "mean_absolute_difference_as_percent_of_the_mean_size": 6.8, "mean_absolute_difference_in_changes_between_members_as_percent_of_their_mean_size": 15.6}, "CCSD(T) against ωB97M-V": {"on_each_member's_sign": {"agree": 12, "disagree": 0}, "on_each_pair's_order": {"agree": 54, "disagree": 0, "too_close_to_tell": 12}, "mean_difference": 1.11, "mean_absolute_difference_as_percent_of_the_mean_size": 14.2, "mean_absolute_difference_in_changes_between_members_as_percent_of_their_mean_size": 21.0}}}, {"quantity": "log₁₀ K of binding, with no outer waters", "methods_and_checks": ["Single points in def2-TZVPD and SMD water, with any CCSD(T) in a local approximation (DLPNO) and near its basis limit, on B3LYP-D4's structures and vibrations of the lowest forms that a learned potential proposed, at 25 °C. Each species' form was chosen by ωB97M-V, allowing for outer waters, and so needn't be its lowest without them, or in another method. Against 553 binding constants that were measured, or follow from measured constants, ωB97M-V's values with no outer waters were 9.3 powers of ten off on average (185% of their mean size), with a mean error of +9.3. The other methods' average misses were: PBE0-D3(BJ) 10.0, r²SCAN-D4 10.1, LC-ωPBE-D3(BJ) 10.4, CCSD(T) 9.1 (on 188). Between like-charged cases that differ only in the ion or the ligand, the 2741 changes were off by 121% of their measured mean size, and 93% of the 1754 of a power of ten or more had the right sign. Within one oxidation state, the 2708 changes were off by 120% of their measured mean size, and 93% of the 1736 of a power of ten or more had the right sign. The check of ωB97M-V, whose marks were 2 powers of ten, 50% and 85%, was missed."], "members": [{"member": "1-hydroxyethane-1,1-diphosphonate, as C₂H₆O₇P₂²⁻", "note": "[Zn(H₂O)₆]²⁺ + C₂H₆O₇P₂²⁻ ⇌ [Zn(C₂H₆O₇P₂)(H₂O)₄] + 2 H₂O.", "ωB97M-V": 14.2, "PBE0-D3(BJ)": 15.2, "r²SCAN-D4": 14.7, "LC-ωPBE-D3(BJ)": 15.1}, {"member": "L-aspartate, as C₄H₅NO₄²⁻", "note": "[Zn(H₂O)₆]²⁺ + C₄H₅NO₄²⁻ ⇌ [Zn(C₄H₅NO₄)(H₂O)₃] + 3 H₂O.", "ωB97M-V": 19.0, "PBE0-D3(BJ)": 19.7, "r²SCAN-D4": 18.9, "LC-ωPBE-D3(BJ)": 20.9, "CCSD(T)": 20.7}, {"member": "L-cysteinate, as C₃H₅NO₂S²⁻", "note": "[Zn(H₂O)₆]²⁺ + C₃H₅NO₂S²⁻ ⇌ [Zn(C₃H₅NO₂S)(H₂O)₂] + 4 H₂O.", "ωB97M-V": 26.8, "PBE0-D3(BJ)": 28.8, "r²SCAN-D4": 26.5, "LC-ωPBE-D3(BJ)": 31.0, "CCSD(T)": 29.4}, {"member": "L-glutamate, as C₅H₇NO₄²⁻", "note": "[Zn(H₂O)₆]²⁺ + C₅H₇NO₄²⁻ ⇌ [Zn(C₅H₇NO₄)(H₂O)₃] + 3 H₂O.", "ωB97M-V": 16.4, "PBE0-D3(BJ)": 18.7, "r²SCAN-D4": 17.2, "LC-ωPBE-D3(BJ)": 19.5}, {"member": "L-malate, as C₄H₄O₅²⁻", "note": "[Zn(H₂O)₆]²⁺ + C₄H₄O₅²⁻ ⇌ [Zn(C₄H₄O₅)(H₂O)₅] + H₂O.", "ωB97M-V": 11.0, "PBE0-D3(BJ)": 11.3, "r²SCAN-D4": 12.3, "LC-ωPBE-D3(BJ)": 10.4}, {"member": "L-tartrate, as C₄H₄O₆²⁻", "note": "[Zn(H₂O)₆]²⁺ + C₄H₄O₆²⁻ ⇌ [Zn(C₄H₄O₆)(H₂O)₅] + H₂O.", "ωB97M-V": 8.5, "PBE0-D3(BJ)": 8.8, "r²SCAN-D4": 9.6, "LC-ωPBE-D3(BJ)": 7.8}, {"member": "carbonate, as CO₃²⁻", "note": "[Zn(H₂O)₆]²⁺ + CO₃²⁻ ⇌ [Zn(HCO₃)(OH)(H₂O)₃] + 2 H₂O.", "ωB97M-V": 15.1, "PBE0-D3(BJ)": 16.0, "r²SCAN-D4": 16.1, "LC-ωPBE-D3(BJ)": 15.5, "CCSD(T)": 17.9}, {"member": "catecholate, as C₆H₄O₂²⁻", "note": "[Zn(H₂O)₆]²⁺ + C₆H₄O₂²⁻ ⇌ [Zn(C₆H₄O₂)(H₂O)₄] + 2 H₂O.", "ωB97M-V": 24.1, "PBE0-D3(BJ)": 23.8, "r²SCAN-D4": 23.7, "LC-ωPBE-D3(BJ)": 24.8, "CCSD(T)": 24.8}, {"member": "dipicolinate, as C₇H₃NO₄²⁻", "note": "[Zn(H₂O)₆]²⁺ + C₇H₃NO₄²⁻ ⇌ [Zn(C₇H₃NO₄)(H₂O)₄] + 2 H₂O. Its record lists a doubt.", "ωB97M-V": 15.0, "PBE0-D3(BJ)": 15.9, "r²SCAN-D4": 16.0, "LC-ωPBE-D3(BJ)": 16.0}, {"member": "iminodiacetate, as C₄H₅NO₄²⁻", "note": "[Zn(H₂O)₆]²⁺ + C₄H₅NO₄²⁻ ⇌ [Zn(C₄H₅NO₄)(H₂O)₃] + 3 H₂O. Its record lists a doubt.", "ωB97M-V": 19.7, "PBE0-D3(BJ)": 20.3, "r²SCAN-D4": 19.4, "LC-ωPBE-D3(BJ)": 21.6, "CCSD(T)": 21.8}, {"member": "maleate, as C₄H₂O₄²⁻", "note": "[Zn(H₂O)₆]²⁺ + C₄H₂O₄²⁻ ⇌ [Zn(C₄H₂O₄)(H₂O)₅] + H₂O.", "ωB97M-V": 10.5, "PBE0-D3(BJ)": 10.9, "r²SCAN-D4": 11.7, "LC-ωPBE-D3(BJ)": 10.1, "CCSD(T)": 10.4}, {"member": "malonate, as C₃H₂O₄²⁻", "note": "[Zn(H₂O)₆]²⁺ + C₃H₂O₄²⁻ ⇌ [Zn(C₃H₂O₄)(H₂O)₄] + 2 H₂O.", "ωB97M-V": 13.0, "PBE0-D3(BJ)": 13.1, "r²SCAN-D4": 13.3, "LC-ωPBE-D3(BJ)": 13.4, "CCSD(T)": 14.5}, {"member": "oxalate, as C₂O₄²⁻", "note": "[Zn(H₂O)₆]²⁺ + C₂O₄²⁻ ⇌ [Zn(C₂O₄)(H₂O)₄] + 2 H₂O.", "ωB97M-V": 13.4, "PBE0-D3(BJ)": 13.0, "r²SCAN-D4": 13.2, "LC-ωPBE-D3(BJ)": 13.7, "CCSD(T)": 15.1}, {"member": "phosphate, as HPO₄²⁻", "note": "[Zn(H₂O)₆]²⁺ + HPO₄²⁻ ⇌ [Zn(HPO₄)(H₂O)₅] + H₂O.", "ωB97M-V": 12.8, "PBE0-D3(BJ)": 13.7, "r²SCAN-D4": 14.1, "LC-ωPBE-D3(BJ)": 13.0, "CCSD(T)": 13.4}, {"member": "phthalate, as C₈H₄O₄²⁻", "note": "[Zn(H₂O)₆]²⁺ + C₈H₄O₄²⁻ ⇌ [Zn(C₈H₄O₄)(H₂O)₅] + H₂O.", "ωB97M-V": 10.9, "PBE0-D3(BJ)": 11.6, "r²SCAN-D4": 12.2, "LC-ωPBE-D3(BJ)": 10.5}, {"member": "pyrophosphate, as H₂P₂O₇²⁻", "note": "[Zn(H₂O)₆]²⁺ + H₂P₂O₇²⁻ ⇌ [Zn(H₂P₂O₇)(H₂O)₄] + 2 H₂O.", "ωB97M-V": 12.1, "PBE0-D3(BJ)": 12.4, "r²SCAN-D4": 12.2, "LC-ωPBE-D3(BJ)": 12.7}, {"member": "salicylate, as C₇H₄O₃²⁻", "note": "[Zn(H₂O)₆]²⁺ + C₇H₄O₃²⁻ ⇌ [Zn(C₇H₄O₃)(H₂O)₄] + 2 H₂O. Its record lists a doubt.", "ωB97M-V": 18.4, "PBE0-D3(BJ)": 18.4, "r²SCAN-D4": 18.5, "LC-ωPBE-D3(BJ)": 18.7}, {"member": "succinate, as C₄H₄O₄²⁻", "note": "[Zn(H₂O)₆]²⁺ + C₄H₄O₄²⁻ ⇌ [Zn(C₄H₄O₄)(H₂O)₅] + H₂O.", "ωB97M-V": 10.8, "PBE0-D3(BJ)": 11.6, "r²SCAN-D4": 12.4, "LC-ωPBE-D3(BJ)": 10.5}, {"member": "sulfate, as SO₄²⁻", "note": "[Zn(H₂O)₆]²⁺ + SO₄²⁻ ⇌ [Zn(SO₄)(H₂O)₅] + H₂O.", "ωB97M-V": 9.4, "PBE0-D3(BJ)": 10.2, "r²SCAN-D4": 10.8, "LC-ωPBE-D3(BJ)": 9.5, "CCSD(T)": 10.3}, {"member": "sulfite, as SO₃²⁻", "note": "[Zn(H₂O)₆]²⁺ + SO₃²⁻ ⇌ [Zn(SO₃)(H₂O)₅] + H₂O.", "ωB97M-V": 15.1, "PBE0-D3(BJ)": 16.1, "r²SCAN-D4": 16.8, "LC-ωPBE-D3(BJ)": 15.3, "CCSD(T)": 15.1}, {"member": "thioglycolate, as C₂H₂O₂S²⁻", "note": "[Zn(H₂O)₆]²⁺ + C₂H₂O₂S²⁻ ⇌ [Zn(C₂H₂O₂S)(H₂O)₄] + 2 H₂O.", "ωB97M-V": 22.5, "PBE0-D3(BJ)": 23.8, "r²SCAN-D4": 23.2, "LC-ωPBE-D3(BJ)": 24.6, "CCSD(T)": 23.7}, {"member": "thiosulfate, as S₂O₃²⁻", "note": "[Zn(H₂O)₆]²⁺ + S₂O₃²⁻ ⇌ [Zn(S₂O₃)(H₂O)₅] + H₂O.", "ωB97M-V": 10.4, "PBE0-D3(BJ)": 12.4, "r²SCAN-D4": 12.1, "LC-ωPBE-D3(BJ)": 11.8, "CCSD(T)": 11.1}], "agreement": {"margin": 0.5, "all methods": {"on_each_member's_sign": {"agree": 22, "disagree": 0}, "on_each_pair's_order": {"agree": 200, "disagree": 6, "too_close_to_tell": 25}}, "PBE0-D3(BJ) against ωB97M-V": {"on_each_member's_sign": {"agree": 22, "disagree": 0}, "on_each_pair's_order": {"agree": 212, "disagree": 2, "too_close_to_tell": 17}, "mean_difference": 0.755, "mean_absolute_difference_as_percent_of_the_mean_size": 5.5, "mean_absolute_difference_in_changes_between_members_as_percent_of_their_mean_size": 14.0}, "r²SCAN-D4 against ωB97M-V": {"on_each_member's_sign": {"agree": 22, "disagree": 0}, "on_each_pair's_order": {"agree": 206, "disagree": 1, "too_close_to_tell": 24}, "mean_difference": 0.718, "mean_absolute_difference_as_percent_of_the_mean_size": 5.6, "mean_absolute_difference_in_changes_between_members_as_percent_of_their_mean_size": 14.9}, "LC-ωPBE-D3(BJ) against ωB97M-V": {"on_each_member's_sign": {"agree": 22, "disagree": 0}, "on_each_pair's_order": {"agree": 211, "disagree": 2, "too_close_to_tell": 18}, "mean_difference": 0.786, "mean_absolute_difference_as_percent_of_the_mean_size": 6.7, "mean_absolute_difference_in_changes_between_members_as_percent_of_their_mean_size": 24.0}, "CCSD(T) against ωB97M-V": {"on_each_member's_sign": {"agree": 13, "disagree": 0}, "on_each_pair's_order": {"agree": 72, "disagree": 0, "too_close_to_tell": 6}, "mean_difference": 1.26, "mean_absolute_difference_as_percent_of_the_mean_size": 7.8, "mean_absolute_difference_in_changes_between_members_as_percent_of_their_mean_size": 16.5}}}, {"quantity": "the product's shortest bond from the centre to that ligand, in Å", "methods_and_checks": ["B3LYP-D4 in C-PCM water, with no outer waters. Each species' form was chosen by ωB97M-V, allowing for outer waters, and so needn't be its lowest without them, or in another method."], "members": [{"member": "1-hydroxyethane-1,1-diphosphonate, as C₂H₆O₇P₂²⁻", "note": "In [Zn(C₂H₆O₇P₂)(H₂O)₄].", "B3LYP-D4": 2.09}, {"member": "L-aspartate, as C₄H₅NO₄²⁻", "note": "In [Zn(C₄H₅NO₄)(H₂O)₃].", "B3LYP-D4": 2.079}, {"member": "L-cysteinate, as C₃H₅NO₂S²⁻", "note": "In [Zn(C₃H₅NO₂S)(H₂O)₂].", "B3LYP-D4": 2.141}, {"member": "L-glutamate, as C₅H₇NO₄²⁻", "note": "In [Zn(C₅H₇NO₄)(H₂O)₃].", "B3LYP-D4": 2.067}, {"member": "L-malate, as C₄H₄O₅²⁻", "note": "In [Zn(C₄H₄O₅)(H₂O)₅].", "B3LYP-D4": 2.059}, {"member": "L-tartrate, as C₄H₄O₆²⁻", "note": "In [Zn(C₄H₄O₆)(H₂O)₅].", "B3LYP-D4": 2.078}, {"member": "carbonate, as CO₃²⁻", "note": "In [Zn(HCO₃)(OH)(H₂O)₃].", "B3LYP-D4": 2.025}, {"member": "catecholate, as C₆H₄O₂²⁻", "note": "In [Zn(C₆H₄O₂)(H₂O)₄].", "B3LYP-D4": 2.013}, {"member": "dipicolinate, as C₇H₃NO₄²⁻", "note": "In [Zn(C₇H₃NO₄)(H₂O)₄].", "B3LYP-D4": 2.048}, {"member": "iminodiacetate, as C₄H₅NO₄²⁻", "note": "In [Zn(C₄H₅NO₄)(H₂O)₃].", "B3LYP-D4": 2.074}, {"member": "maleate, as C₄H₂O₄²⁻", "note": "In [Zn(C₄H₂O₄)(H₂O)₅].", "B3LYP-D4": 2.038}, {"member": "malonate, as C₃H₂O₄²⁻", "note": "In [Zn(C₃H₂O₄)(H₂O)₄].", "B3LYP-D4": 2.034}, {"member": "oxalate, as C₂O₄²⁻", "note": "In [Zn(C₂O₄)(H₂O)₄].", "B3LYP-D4": 2.065}, {"member": "phosphate, as HPO₄²⁻", "note": "In [Zn(HPO₄)(H₂O)₅].", "B3LYP-D4": 2.022}, {"member": "phthalate, as C₈H₄O₄²⁻", "note": "In [Zn(C₈H₄O₄)(H₂O)₅].", "B3LYP-D4": 2.039}, {"member": "pyrophosphate, as H₂P₂O₇²⁻", "note": "In [Zn(H₂P₂O₇)(H₂O)₄].", "B3LYP-D4": 2.063}, {"member": "salicylate, as C₇H₄O₃²⁻", "note": "In [Zn(C₇H₄O₃)(H₂O)₄].", "B3LYP-D4": 1.988}, {"member": "succinate, as C₄H₄O₄²⁻", "note": "In [Zn(C₄H₄O₄)(H₂O)₅].", "B3LYP-D4": 2.074}, {"member": "sulfate, as SO₄²⁻", "note": "In [Zn(SO₄)(H₂O)₅].", "B3LYP-D4": 2.07}, {"member": "sulfite, as SO₃²⁻", "note": "In [Zn(SO₃)(H₂O)₅].", "B3LYP-D4": 2.042}, {"member": "thioglycolate, as C₂H₂O₂S²⁻", "note": "In [Zn(C₂H₂O₂S)(H₂O)₄].", "B3LYP-D4": 2.083}, {"member": "thiosulfate, as S₂O₃²⁻", "note": "In [Zn(S₂O₃)(H₂O)₅].", "B3LYP-D4": 2.415}]}]}